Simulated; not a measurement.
{"formula": "Ca8Rh3Pt2", "space_group": "Cmmm", "property": "relaxed structure and formation energy", "method": {"name": "r²SCAN", "program": "our DFT code", "known_error": "On alloys and other crystals with few anions or none in our tests, it missed measured formation enthalpies by 0.05 eV per atom and volumes by 1.5% on average. Its competing phases and elements may have used any of our builds. Put on one zero, their energies agreed within 0.13 meV per atom in nine of ten, but about one magnetic run in fifty ended in another state."}, "notes": ["A learned potential took the relaxation's first steps, and DFT finished it. No distortion of lower symmetry was looked for, except any that an order of spins or orbitals brings, so the crystal may be unstable against one.", "The values with spin–orbit coupling rest on a further run, with no atom moved. All the others leave it out. In our tests on six compounds, our DFT code and VASP differed by 0.01 eV per atom on average in the coupling's effect on the formation energy.", "The hull is built from a list of measured and predicted phases of these elements, in the same method. Most of those were relaxed by a learned potential and then loosely by DFT, which in a few left the potential's cell as it was.", "In our tests the cohesive energies of 22 transition metals missed by 0.4 eV per atom on average, and a compound carries its elements' errors in proportion.", "The states at the Fermi level are averaged over about 0.1 eV.", "A label such as Ca1 counts that element's sites, in the structure's order.", "The formation energy is relative to fcc Ca, fcc Rh and fcc Pt.", "Our list of phases has no other structure of this formula, so none was compared."], "values": {"formation_energy_eV_per_atom": -0.509, "energy_above_hull_meV_per_atom": 79, "cohesive_energy_eV_per_atom": 3.92, "band_gap_eV": 0.0, "states_at_fermi_level_per_eV_per_atom": 0.6, "unenhanced_sommerfeld_coefficient_mJ_per_K2_per_mol_of_atoms": 1.41, "density_g_per_cm3": 5.17, "volume_Å3_per_atom": 25.17, "magnetic_order": "none", "formation_energy_with_spin_orbit_eV_per_atom": -0.486, "band_gap_with_spin_orbit_eV": 0.0, "states_at_fermi_level_with_spin_orbit_per_eV_per_atom": 0.61, "dimensions_of_bonding": 3, "is_polar": false, "nearest_neighbours_Å": {"Ca–Rh": 2.9, "Ca–Pt": 3.0}, "neighbours": {"Ca1": "2 Rh at 3.01 Å, 2 Pt at 3.02 Å and 6 Ca (1 at 3.35, 4 at 3.45 and 1 at 3.55 Å)", "Ca2": "4 Rh (2 at 2.90 and 2 at 2.97 Å), 2 Pt at 3.01 Å and 6 Ca (1 at 3.40, 4 at 3.43 and 1 at 3.55 Å)", "Ca3": "3 Rh (1 at 2.94 and 2 at 2.96 Å), 2 Pt at 3.00 and 3.02 Å and 6 Ca at 3.37 to 3.56 Å", "Rh1": "8 Ca (4 at 2.94 and 4 at 2.97 Å), 4 Rh at 3.38 Å and 2 Pt at 3.47 Å", "Rh2": "8 Ca (2 at 2.90, 4 at 2.96 and 2 at 3.01 Å) and 2 Rh at 3.38 Å", "Pt": "8 Ca (2 at 3.00, 2 at 3.01 and 4 at 3.02 Å) and 1 Rh at 3.47 Å"}, "lowest_mixture_of_other_formulas": [{"formula": "Ca4RhPt", "space_group": "C2/c", "share_of_atoms": 0.725, "formation_energy_eV_per_atom": -0.592, "structure_is_from": "Alexandria"}, {"formula": "CaRh2", "space_group": "P6_3/mmc", "share_of_atoms": 0.165, "formation_energy_eV_per_atom": -0.448, "structure_is_by_analogy": true}, {"formula": "Ca7Pt3", "space_group": "Pnma", "share_of_atoms": 0.11, "formation_energy_eV_per_atom": -0.769, "structure_is_by_analogy": true}], "energy_above_that_mixture_meV_per_atom": 79}, "structure": {"cell": {"a": 9.713, "b": 13.856, "c": 4.863}, "sites": [["Ca", "4i", 0, 0.1209, 0], ["Ca", "4i", 0, 0.3773, 0], ["Ca", "8q", 0.2486, 0.3785, 0.5], ["Rh", "2c", 0.5, 0, 0.5], ["Rh", "4g", 0.2578, 0, 0], ["Pt", "4j", 0, 0.2497, 0.5]], "relaxed_in": "r²SCAN", "before_relaxation": {"source": "a calculated one from the Alexandria database", "space_group": "Cmmm", "cell": {"a": 9.731, "b": 13.966, "c": 4.912}, "sites": [["Ca", "4i", 0, 0.1212, 0], ["Ca", "4i", 0, 0.3767, 0], ["Ca", "8q", 0.249, 0.3782, 0.5], ["Rh", "2c", 0.5, 0, 0.5], ["Rh", "4g", 0.2567, 0, 0], ["Pt", "4j", 0, 0.2492, 0.5]]}}, "notes_on_the_results": {"notes": ["No lower state came from starting with parallel spins."]}, "run_times": {"relaxation_and_ground_state": ["The learned potential PET-MAD, first guess at the structure, which DFT may not use (13 atoms): 16 s on 4 vCPUs (AMD EPYC).", "Our DFT code, r²SCAN single point, 2 runs (13 atoms): 23 s (120 k-points, light settings) and 38 s (32 k-points, spin-polarised) on 4 vCPUs (Intel Xeon).", "Our DFT code, r²SCAN single point, 3 runs (13 atoms): from 8 s to 18 s (both of those: 120 k-points, spin-polarised, light settings) on 16 vCPUs, summing to 36 s.", "Our DFT code, r²SCAN relaxation (13 atoms, 120 k-points, 5 steps): 10 s on 16 vCPUs (AMD EPYC).", "Our DFT code, r²SCAN single point with band energies (13 atoms, 128 k-points, bands at 137 k-points): 17 s on 16 vCPUs (AMD EPYC).", "Our DFT code, r²SCAN single point with density of states (13 atoms, 54 k-points, 432-point k-mesh for the density of states): 12 s on 16 vCPUs (AMD EPYC).", "Our DFT code, r²SCAN+SOC single point with density of states (13 atoms, 54 k-points, 432-point k-mesh for the density of states): 21 s on 16 vCPUs (AMD EPYC).", "Together these used 31 vCPU-minutes."]}}